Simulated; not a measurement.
{"formula": "YSc4As5", "space_group": "Immm", "property": "electric field gradients and quadrupole couplings", "method": {"name": "r²SCAN", "program": "dft", "known_error": "In our tests on 74 crystals, 83 quadrupole couplings of various elements lay typically 10% from the measured ones, and within 25% four times in five, though small ones can be far off."}, "notes": ["The gradients are for atoms at rest. Vzz is the tensor's principal value of largest size. A coupling is the size of eQVzz/h, for the isotope's tabulated quadrupole moment Q (Stone, IAEA, INDC(NDS)-0833, 2021). A site's number counts its element's sites in the structure's order."], "caution": "Some of these results are doubtful; see the notes after them.", "structure": {"cell": {"a": 3.922, "b": 5.567, "c": 19.594}, "sites": [["Y", "2a", 0, 0, 0], ["Sc", "4i", 0, 0, 0.2025], ["Sc", "4i", 0, 0, 0.3989], ["As", "2d", 0.5, 0, 0.5], ["As", "4j", 0.5, 0, 0.1059], ["As", "4j", 0.5, 0, 0.3006]], "relaxed_in": "r²SCAN", "starting_structure": "a calculated one from the Alexandria database"}, "values": {"sites": {"Y": {"Vzz_1e21_V_per_m2": -2.55, "asymmetry": 0.04}, "Sc1": {"Vzz_1e21_V_per_m2": 0.85, "asymmetry": 0.02, "isotope": "45Sc", "quadrupole_coupling_size_MHz": 4.53, "highest_NQR_line_MHz": 0.97}, "Sc2": {"Vzz_1e21_V_per_m2": 0.16, "asymmetry": 0.23, "isotope": "45Sc", "quadrupole_coupling_size_MHz": 0.85, "highest_NQR_line_MHz": 0.181}, "As1": {"Vzz_1e21_V_per_m2": -5.08, "asymmetry": 0.05, "Vzz_axis": "along b (towards a neighbouring Y)", "isotope": "75As", "quadrupole_coupling_size_MHz": 38.2, "highest_NQR_line_MHz": 19.1}, "As2": {"Vzz_1e21_V_per_m2": 2.44, "asymmetry": 0.19, "Vzz_axis": "along b (towards a neighbouring Sc)", "isotope": "75As", "quadrupole_coupling_size_MHz": 18.4, "highest_NQR_line_MHz": 9.24}, "As3": {"Vzz_1e21_V_per_m2": 1.14, "asymmetry": 0.1, "Vzz_axis": "along b (towards a neighbouring Sc)", "isotope": "75As", "quadrupole_coupling_size_MHz": 8.57, "highest_NQR_line_MHz": 4.29}}}, "ground_state": {"method": "r²SCAN", "program": "dft", "energy_above_hull_meV_per_atom": 21, "magnetic_order": "none"}, "notes_on_the_results": {"notes": ["By Löwdin's projections, As1's p orbital along the axis of Vzz holds 1.39 electrons, and the two across it 1.37 each on average; As2's p orbital along the axis of Vzz holds 1.37 electrons, and the two across it 1.38 each on average; As3's p orbital along the axis of Vzz holds 1.39 electrons, and the two across it 1.39 each on average. These counts move charge from anions to cations, so they compare only between sites with like neighbours, and to about 0.03 electron. In our tests an imbalance of under 0.2 electron followed the gradient poorly.", "At Y, Sc1 and Sc2, a coarser mesh of k-points may change the gradient by up to a quarter, or by 0.04 × 10²¹ V/m² where it is small."]}, "run_times": {"this_property": ["r²SCAN single point with electric field gradients, 2 runs (10 atoms): 14 s (960 k-points) and 25 s (1,875 k-points) on 16 vCPUs (AMD EPYC).", "r²SCAN single point (10 atoms, 400 k-points): 30 s on 4 vCPUs (AMD EPYC).", "Together these used 12 vCPU-minutes."]}}